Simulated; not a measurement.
{"formula": "BeB2C2", "space_group": "Pmmn", "property": "elastic stiffness", "method": {"name": "r²SCAN, from the stresses under strains of about 1% with the atoms relaxed, at 0 K", "program": "dft", "known_error": "In our tests of r²SCAN on semiconductors and insulators without moments, the bulk modulus was typically 6% from the measured one (167 crystals), and the shear modulus 4%, mostly too high (57)."}, "notes": ["The constants are the independent ones, in Voigt's notation, with x along a and y in the plane of a and b.", "The first three moduli are a polycrystal's, as Hill's means of Reuss's and Voigt's bounds, and they give the sound speeds and the Debye temperature. The hydrostatic bulk modulus is a single crystal's, in the limit of zero pressure. The minimum conductivity is Cahill's estimate of what vibrations alone would carry in the same solid fully disordered, at high temperature, and isn't the crystal's.", "An elastically stable crystal can still have unstable vibrations."], "caution": "Some of these results are doubtful; see the notes after them.", "values": {"bulk_modulus_GPa": 202, "shear_modulus_GPa": 163, "young_modulus_GPa": 386, "poisson_ratio": 0.18, "elastically_stable": true, "elastic_constants_GPa": {"C11": 772, "C12": -0.1, "C13": 131, "C22": 279, "C23": 0.0, "C33": 775, "C44": 68.5, "C55": 324, "C66": 68.0}, "density_g_per_cm3": 2.33, "hydrostatic_bulk_modulus_GPa": 173, "bulk_modulus_bounds_GPa": [173, 232], "shear_modulus_bounds_GPa": [122, 205], "universal_anisotropy_index": 3.8, "bulk_over_shear_modulus": 1.24, "young_moduli_along_x_y_z_GPa": [750, 279, 752], "linear_compressibilities_along_x_y_z_per_TPa": [1.11, 3.58, 1.1], "longitudinal_sound_speed_km_per_s": 13.4, "transverse_sound_speed_km_per_s": 8.37, "mean_sound_speed_km_per_s": 9.22, "debye_temperature_K": 1386, "minimum_lattice_thermal_conductivity_W_per_m_K": 4.3}, "structure": {"origin_choice": 2, "cell": {"a": 5.414, "b": 6.134, "c": 4.684}, "sites": [["Be", "4e", 0.25, 0.0465, 0.182], ["B", "2a", 0.25, 0.25, 0.5204], ["B", "2b", 0.25, 0.75, 0.5021], ["B", "4f", 0.5017, 0.25, 0.007], ["C", "2a", 0.25, 0.25, 0.8547], ["C", "2b", 0.25, 0.75, 0.1671], ["C", "4f", 0.0071, 0.25, 0.3384]], "relaxed_in": "r²SCAN", "starting_structure": "a calculated one from the Materials Project"}, "ground_state": {"method": "r²SCAN", "program": "dft", "energy_above_hull_meV_per_atom": 12, "magnetic_order": "none"}, "notes_on_the_results": {"notes": ["The crystal is so anisotropic that its polycrystal's shear modulus, and what follows from that, is only a rough guide.", "The remaining notes are on the crystal's structure and ground state.", "In r²SCAN, a gap as narrow as this crystal's is often half the real one, or less."]}, "run_times": {"this_property": ["r²SCAN relaxation in a fixed cell for the elastic constants, 2 runs (20 atoms, 336 k-points, 4 steps): 10 to 17 s each on 16 vCPUs (AMD EPYC).", "r²SCAN relaxation in a fixed cell for the elastic constants, 4 runs (20 atoms, 336 k-points): from 35 s (4 steps) to 51 s (5 steps) on 4 vCPUs, summing to 2.9 min.", "Together these used 19 vCPU-minutes."]}}